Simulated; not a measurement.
{"formula": "Ti2VO2(PO4)2", "space_group": "P2_1/c", "property": "magnetic ground state among collinear orders", "method": {"name": "r²SCAN+U (U = 1.4 eV on Ti and 1 eV on V)", "program": "dft", "known_error": "On oxides and halides with a U in our tests, it told rightly whether a magnet has a net moment or is an antiferromagnet in 158 of 184, missed measured ordered moments by 0.3 μB on average, and gave an order to 10 of 11 that really have none. Its competing phases and elements may have used one too. Put on one zero, their energies agreed within 0.13 meV per atom in nine of ten, but about one magnetic run in fifty ended in another state."}, "notes": ["The moments are spins alone, and a site's is that within a sphere whose radius is about 0.4 of its atom's shortest bond.", "In our tests on oxides, the gap in r²SCAN with a U missed measured ones by 0.5 eV on average, and was about as often too wide as too narrow."], "caution": "Some of these results are doubtful; see the notes after them.", "structure": {"cell": {"a": 7.377, "b": 7.442, "c": 7.334, "beta": 119.29}, "sites": [["Ti", "4e", 0.2658, 0.2239, 0.7901], ["V", "2a", 0, 0, 0], ["P", "4e", 0.2476, 0.6221, 0.9982], ["O", "4e", 0.0589, 0.7482, 0.909], ["O", "4e", 0.2224, 0.0041, 0.3201], ["O", "4e", 0.2309, 0.1621, 1.0026], ["O", "4e", 0.2598, 0.5101, 0.1786], ["O", "4e", 0.4419, 0.7374, 0.0744]], "relaxed_in": "r²SCAN+U (U = 1.4 eV on Ti and 1 eV on V)", "starting_structure": "a guess, made by putting other elements into another crystal's structure, and relaxing or resizing it with learned potentials"}, "values": {"magnetic_order": "antiferromagnetic", "kind_of_order_is_decided_in_this_method": false, "net_moment_μB_per_formula_unit": 0.0, "site_moments_μB": {"V": [2.13, -2.13]}, "list_of_orders": [{"order": "spins opposed in all of the V–V pairs at 5.22 Å, none at 7.33 Å and all at 7.38 Å", "energy_meV_per_magnetic_atom": -0.5}, {"order": "the ground state's order (spins opposed in all of the V–V pairs at 5.22 Å, none at 7.33 Å and none at 7.38 Å)", "energy_meV_per_magnetic_atom": -0.5}, {"order": "spins opposed in half of the V–V pairs at 5.22 Å, none at 7.33 Å and none at 7.38 Å", "energy_meV_per_magnetic_atom": -0.1}, {"order": "parallel spins", "energy_meV_per_magnetic_atom": 0}]}, "ground_state": {"method": "r²SCAN+U", "program": "dft", "energy_above_hull_meV_per_atom": 0}, "notes_on_the_results": {"notes": ["By their coarse meshes of k-points, the list's energies can be several meV off.", "The lowest orders that were compared lie within 1 meV per magnetic atom of each other, so in this method the crystal would order only below about 10 K, if at all, unless other pairs of spins couple more strongly.", "The magnetic order is undecided, since the lowest states are too close to rank with confidence. One of them has a net moment of 3.0 μB per formula unit, and the values are for another. Spins are opposed in all of the V–V pairs at 5.22 Å and in none at 7.33 Å. The spins form alternating (010) layers, 3.7 Å apart.", "This is the lowest state found from 11 collinear starts. The list's distances and energies, per V, are from rougher runs with fewer k-points, on the structure relaxed from parallel spins. With the full k-points, and relaxed only where that promised a gain, this state lies 0.5 meV per V below parallel spins. Relaxing this order promised next to no gain, so its structure is the one to which the parallel start relaxed. The gap depends on the order: in r²SCAN+U and on the same k-points, another state, with a net moment of 3.0 μB per formula unit, has a gap that is 0.06 eV narrower. The list leaves out further states, from 0.0 up."]}}